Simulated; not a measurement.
{"series": "Ions by the loss of CF3 from M(CF3)(OMe)3, in the gas", "what_changes": "the central atom, M", "about": "These values are gathered from the members' own records, and the series may have further members that aren't given here. A pair of members is compared in the methods that have both. The methods disagree on it if two put it in opposite orders, each by more than any stated margin, and it's otherwise too close to tell if one is within that margin. Signs are counted likewise. A percentage is null where the mean size is within the margin. Agreement between methods doesn't show that they're right.", "quantities": [{"quantity": "the threshold at 0 K of dissociative attachment, with the electron on what is lost, in eV", "methods_and_checks": ["A threshold is the least energy that an electron has to bring for the parts at rest, with no barrier or resonance calculated, and a negative one means that the step gives out energy. Single points in PySCF, in a triple-zeta basis with diffuse functions (quadruple zeta for CCSD(T)), on ωB97X-D3(BJ) structures, with a shared spin–orbit shift and, unless the value is vertical, zero-point energy. A member may never have been made. Each ion has the lowest form that any start reached. Other isomers weren't searched for, and may lie lower. Thresholds of attachment aren't checked against measurements."], "members": [{"member": "e⁻ + Ti(CF3)(OMe)3 → Ti(OMe)3 + CF3⁻", "ωB97M-V": 0.75, "PBE0-D3(BJ)": 0.97, "r²SCAN-D4": 1.15, "B2GP-PLYP-D3(BJ)": 1.05}, {"member": "e⁻ + Zr(CF3)(OMe)3 → Zr(OMe)3 + CF3⁻", "ωB97M-V": 1.49, "PBE0-D3(BJ)": 1.58, "r²SCAN-D4": 1.52, "B2GP-PLYP-D3(BJ)": 1.59}, {"member": "e⁻ + Hf(CF3)(OMe)3 → Hf(OMe)3 + CF3⁻", "ωB97M-V": 1.8, "PBE0-D3(BJ)": 1.84, "r²SCAN-D4": 1.78, "B2GP-PLYP-D3(BJ)": 1.86}], "agreement": {"margin": 0.05, "all methods": {"on_each_member's_sign": {"agree": 3, "disagree": 0}, "on_each_pair's_order": {"agree": 3, "disagree": 0}}, "PBE0-D3(BJ) against ωB97M-V": {"on_each_member's_sign": {"agree": 3, "disagree": 0}, "on_each_pair's_order": {"agree": 3, "disagree": 0}, "mean_difference": 0.117, "mean_absolute_difference_as_percent_of_the_mean_size": 8.7, "mean_absolute_difference_in_changes_between_members_as_percent_of_their_mean_size": 17.1}, "r²SCAN-D4 against ωB97M-V": {"on_each_member's_sign": {"agree": 3, "disagree": 0}, "on_each_pair's_order": {"agree": 3, "disagree": 0}, "mean_difference": 0.137, "mean_absolute_difference_as_percent_of_the_mean_size": 11.1, "mean_absolute_difference_in_changes_between_members_as_percent_of_their_mean_size": 40.0}, "B2GP-PLYP-D3(BJ) against ωB97M-V": {"on_each_member's_sign": {"agree": 3, "disagree": 0}, "on_each_pair's_order": {"agree": 3, "disagree": 0}, "mean_difference": 0.153, "mean_absolute_difference_as_percent_of_the_mean_size": 11.4, "mean_absolute_difference_in_changes_between_members_as_percent_of_their_mean_size": 22.9}}}, {"quantity": "the threshold at 0 K of dissociative ionisation, in eV", "methods_and_checks": ["A threshold is the least energy that an electron has to bring for the parts at rest, with no barrier or resonance calculated, and a negative one means that the step gives out energy. Single points in PySCF, in a triple-zeta basis with diffuse functions (quadruple zeta for CCSD(T)), on ωB97X-D3(BJ) structures, with a shared spin–orbit shift and, unless the value is vertical, zero-point energy. A member may never have been made. Each ion has the lowest form that any start reached. Other isomers weren't searched for, and may lie lower. The check that follows covers only the members that are marked as within it. On 16 measured thresholds of dissociative ionisation (of halomethanes, three hydrides and three carbonyls), ωB97M-V is off by a mean of 0.25 eV (2.1%), which passes the limit of 3% that was set beforehand, as do its trends."], "members": [{"member": "e⁻ + Ti(CF3)(OMe)3 → Ti(OMe)3⁺ + CF3 + 2 e⁻", "ωB97M-V": 9.35, "PBE0-D3(BJ)": 9.1, "r²SCAN-D4": 9.06, "B2GP-PLYP-D3(BJ)": 9.13}, {"member": "e⁻ + Zr(CF3)(OMe)3 → Zr(OMe)3⁺ + CF3 + 2 e⁻", "ωB97M-V": 9.21, "PBE0-D3(BJ)": 8.95, "r²SCAN-D4": 8.89, "B2GP-PLYP-D3(BJ)": 9.07}, {"member": "e⁻ + Hf(CF3)(OMe)3 → Hf(OMe)3⁺ + CF3 + 2 e⁻", "ωB97M-V": 9.57, "PBE0-D3(BJ)": 9.31, "r²SCAN-D4": 9.27, "B2GP-PLYP-D3(BJ)": 9.41}], "agreement": {"margin": 0.05, "all methods": {"on_each_member's_sign": {"agree": 3, "disagree": 0}, "on_each_pair's_order": {"agree": 3, "disagree": 0}}, "PBE0-D3(BJ) against ωB97M-V": {"on_each_member's_sign": {"agree": 3, "disagree": 0}, "on_each_pair's_order": {"agree": 3, "disagree": 0}, "mean_difference": -0.257, "mean_absolute_difference_as_percent_of_the_mean_size": 2.7, "mean_absolute_difference_in_changes_between_members_as_percent_of_their_mean_size": 2.8}, "r²SCAN-D4 against ωB97M-V": {"on_each_member's_sign": {"agree": 3, "disagree": 0}, "on_each_pair's_order": {"agree": 3, "disagree": 0}, "mean_difference": -0.303, "mean_absolute_difference_as_percent_of_the_mean_size": 3.2, "mean_absolute_difference_in_changes_between_members_as_percent_of_their_mean_size": 8.3}, "B2GP-PLYP-D3(BJ) against ωB97M-V": {"on_each_member's_sign": {"agree": 3, "disagree": 0}, "on_each_pair's_order": {"agree": 3, "disagree": 0}, "mean_difference": -0.173, "mean_absolute_difference_as_percent_of_the_mean_size": 1.8, "mean_absolute_difference_in_changes_between_members_as_percent_of_their_mean_size": 22.2}}}, {"quantity": "the threshold at 0 K of dissociative attachment, with the electron on what remains, in eV", "methods_and_checks": ["A threshold is the least energy that an electron has to bring for the parts at rest, with no barrier or resonance calculated, and a negative one means that the step gives out energy. Single points in PySCF, in a triple-zeta basis with diffuse functions (quadruple zeta for CCSD(T)), on ωB97X-D3(BJ) structures, with a shared spin–orbit shift and, unless the value is vertical, zero-point energy. A member may never have been made. Each ion has the lowest form that any start reached. Other isomers weren't searched for, and may lie lower. Thresholds of attachment aren't checked against measurements."], "members": [{"member": "e⁻ + Ti(CF3)(OMe)3 → Ti(OMe)3⁻ + CF3", "ωB97M-V": 2.52, "PBE0-D3(BJ)": 2.56, "r²SCAN-D4": 2.71, "B2GP-PLYP-D3(BJ)": 2.74}, {"member": "e⁻ + Zr(CF3)(OMe)3 → Zr(OMe)3⁻ + CF3", "ωB97M-V": 3.08, "PBE0-D3(BJ)": 2.87, "r²SCAN-D4": 2.86, "B2GP-PLYP-D3(BJ)": 2.95}, {"member": "e⁻ + Hf(CF3)(OMe)3 → Hf(OMe)3⁻ + CF3", "ωB97M-V": 3.3, "PBE0-D3(BJ)": 3.05, "r²SCAN-D4": 3.06, "B2GP-PLYP-D3(BJ)": 3.15}], "agreement": {"margin": 0.05, "all methods": {"on_each_member's_sign": {"agree": 3, "disagree": 0}, "on_each_pair's_order": {"agree": 3, "disagree": 0}}, "PBE0-D3(BJ) against ωB97M-V": {"on_each_member's_sign": {"agree": 3, "disagree": 0}, "on_each_pair's_order": {"agree": 3, "disagree": 0}, "mean_difference": -0.14, "mean_absolute_difference_as_percent_of_the_mean_size": 5.6, "mean_absolute_difference_in_changes_between_members_as_percent_of_their_mean_size": 37.2}, "r²SCAN-D4 against ωB97M-V": {"on_each_member's_sign": {"agree": 3, "disagree": 0}, "on_each_pair's_order": {"agree": 3, "disagree": 0}, "mean_difference": -0.09, "mean_absolute_difference_as_percent_of_the_mean_size": 7.3, "mean_absolute_difference_in_changes_between_members_as_percent_of_their_mean_size": 55.1}, "B2GP-PLYP-D3(BJ) against ωB97M-V": {"on_each_member's_sign": {"agree": 3, "disagree": 0}, "on_each_pair's_order": {"agree": 3, "disagree": 0}, "mean_difference": -0.02, "mean_absolute_difference_as_percent_of_the_mean_size": 5.6, "mean_absolute_difference_in_changes_between_members_as_percent_of_their_mean_size": 47.4}}}]}